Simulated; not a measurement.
{"formula": "Ba3MgNb2O9", "space_group": "P-3m1", "property": "the electronic and static permittivities, Born charges and optical vibrations at Γ", "method": {"name": "the dielectric response, starting from the crystal as relaxed in r²SCAN0", "program": "our DFT code", "run_in": "r²SCAN0", "by_quantity": ["birefringence: r²SCAN0, of the electrons alone, at long wavelengths; in size", "refractive index: r²SCAN0, of the electrons alone, at long wavelengths"], "in_general": "Perturbation theory gives the electronic permittivity and, except in most magnets, the Born charges. Where it can't take the ground state's functional, another stands in. Harmonic vibrations give the ions' part. Against measurements, r²SCAN's electronic permittivity was typically 5% off (HSE06's 2%), at worst 31% high or 66% low, and the top frequency 3%. Across 120 crystals, r²SCAN's static permittivity was typically 4% off below 20, and 21% above. Our DFT code gives the electrons' response and force constants. A repeat uses VASP. Our own scripts take slopes where runs give only forces or Berry phases, impose symmetry and sum rules, find the modes, and apply Gonze and Lee's formulas.", "caveats": ["Our DFT code calculated the response to a field and the vibrations at Γ by perturbation theory in r²SCAN0, for the relaxed crystal. The force constants come from a coarser k-mesh than usual, and are corrected by the change that r²SCAN shows between the two. The field's k-mesh was a little too coarse. So the response is corrected by two thirds of the change that r²SCAN shows from that mesh to a converged one, since HSE06's electronic permittivity changed by about that share in our tests.", "Those differ slightly, which adds to the error of any difference between the runs, and can by itself fail a check."]}, "values": {"electronic_permittivity": 4.07, "static_permittivity": 34.7, "refractive_index": 2.016, "birefringence": 0.026, "lowest_optical_vibration_at_Γ_in_cm⁻¹": 103, "highest_vibration_at_Γ_without_the_longitudinal_shift_in_cm⁻¹": 823, "highest_vibration_at_Γ_with_the_longitudinal_shift_in_cm⁻¹": 827}, "structure": {"cell": {"a": 5.752, "c": 7.061}, "sites": [["Ba", "1a", 0, 0, 0], ["Ba", "2d", "1/3", "2/3", 0.3337], ["Mg", "1b", 0, 0, 0.5], ["Nb", "2d", "1/3", "2/3", 0.8214], ["O", "3e", 0.5, 0, 0], ["O", "6i", 0.1724, 0.8276, 0.6752]], "relaxed_in": "r²SCAN0", "starting_structure": "a measured one from the Crystallography Open Database"}, "notes_on_the_results": {"notes": ["Our DFT code calculated the response to a field and the vibrations at Γ by perturbation theory in r²SCAN0, for the relaxed crystal. The force constants come from a coarser k-mesh than usual, and are corrected by the change that r²SCAN shows between the two. The field's k-mesh was a little too coarse. So the response is corrected by two thirds of the change that r²SCAN shows from that mesh to a converged one, since HSE06's electronic permittivity changed by about that share in our tests. Uncorrected, its mean is 4.04.", "Electronic permittivity ε∞, with the ions held: 4.10 in the plane of a and b and 4.00 along c, with a mean of 4.07. Well below the gap and above the vibrations, the mean gives a refractive index of 2.016, and the birefringence is 0.026, with the lower index for a field along c.", "Born charges in e, as means over directions: Ba1 +2.70 (principal values +2.08, +3.01 and +3.01), Ba2 +2.75, Mg +2.81, Nb +6.51, O1 −2.90 (principal values −5.01, −1.87 and −1.82), O2 −2.55 (principal values −3.67, −2.00 and −1.99).", "Static permittivity, with the ions free and the cell held: 39.7 in the plane of a and b and 24.7 along c, with a mean of 34.7. Of the 30.6 that the ions add to the mean, 10.5 comes from the vibration at 208 cm⁻¹ (kinetic energy 59% O and 37% Nb), 9.39 from that at 147 cm⁻¹ (43% Ba, 42% O and 14% Nb) and 3.29 from that at 280 cm⁻¹ (49% Mg, 36% O and 14% Nb). The lowest vibration that adds 0.1 or more is at 103 cm⁻¹ (95% Ba), and adds 0.54. The polar vibrations' mean frequency, weighted by what each adds and taken over inverse squares, is 177 cm⁻¹.", "Optical vibrations at Γ, without the longitudinal shift, run from 103 to 823 cm⁻¹, and number 42. The lowest one's kinetic energy is 95% Ba, and the highest one's 99% O. With the field that a long polar wave brings, the highest frequency in any direction is 827 cm⁻¹."]}, "run_times": {"this_calculation": ["Our DFT code, r²SCAN0 DFPT Γ-point phonons with their ground state (15 atoms, 18 k-points): 5.3 min on 16 vCPUs (AMD EPYC).", "Our DFT code, r²SCAN DFPT Γ-point phonons with their ground state (15 atoms, 18 k-points): 50 s on 4 vCPUs (Intel Xeon).", "Our DFT code, r²SCAN DFPT Γ-point phonons with their ground state (15 atoms, 4×4×4 k-mesh): 17 s on 16 vCPUs (AMD EPYC).", "Our DFT code, r²SCAN0 single point (15 atoms, 18 k-points): 8 s on 16 vCPUs (AMD EPYC).", "Our DFT code, r²SCAN0 DFPT permittivity and Born charges with their ground state (15 atoms, 18 k-points): 1.8 min on 16 vCPUs (AMD EPYC).", "Our DFT code, r²SCAN DFPT permittivity and Born charges with their ground state (15 atoms, 18 k-points): 42 s on 4 vCPUs (Intel Xeon).", "Our DFT code, r²SCAN DFPT permittivity and Born charges with their ground state (15 atoms, 4×4×4 k-mesh, 4×4×4 k-mesh for the density and further k-points of its own for the field's response): 8 s on 16 vCPUs (AMD EPYC).", "Together these used 2.1 vCPU-hours."]}}